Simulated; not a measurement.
{"material": "amorphous Si₃₃S₆₇", "nominal_atomic_percent": {"S": 67.0, "Si": 33.0}, "how_its_cells_were_made": "A learned potential (a NEP) cooled 6 melts of about 100 atoms (starting temperature 1200 K) at 0.7 K/ps, under 0.3 GPa, and another, PET-MAD, annealed them. VASP, in r²SCAN+rVV10 without spin, then relaxed each glass's atoms and volume at 0 K. The melts were cooled under a load, which was chosen to bring six trial glasses near their measured densities. So fast a quench leaves more disorder than a real glass has, and the composition may really crystallise or unmix.", "cell": "Number 5 of 6. One cell's values scatter about the glass's.", "atoms_in_the_cell": {"S": 67, "Si": 33}, "structure": {"method": "A learned potential's quench, last relaxed in r²SCAN+rVV10 by our DFT code.", "cubic_cell_side_angstrom": 14.16, "positions_angstrom": {"S": [[12.32, 3.68, 3.4], [0.26, 11.36, 3.48], [0.38, 3.08, 0.76], [5.83, 0.34, 6.01], [1.94, 7.87, 2.04], [2.75, 0.36, 0.78], [13.49, 13.88, 0.91], [2.02, 13.23, 5.68], [3.12, 6.49, 6.97], [12.83, 5.32, 6.59], [10.6, 7.49, 9.01], [5.72, 1.32, 2.55], [4.15, 9.86, 5.77], [0.72, 1.03, 12.01], [3.71, 7.98, 13.09], [14.01, 1.05, 7.65], [1.85, 6.2, 10.34], [13.44, 12.55, 10.1], [11.39, 3.22, 9.01], [5.52, 1.36, 9.13], [2.15, 12.29, 12.06], [4.99, 5.45, 9.9], [1.06, 5.05, 3.9], [9.25, 4.96, 6.79], [6.22, 12.32, 0.67], [9.98, 12.77, 0.94], [5.13, 5.88, 1.5], [10.69, 2.26, 0.86], [4.12, 8.74, 9.1], [8.25, 2.64, 4.53], [10.21, 7.01, 4.03], [11.29, 11.54, 2.0], [2.92, 10.93, 0.59], [5.98, 3.85, 6.77], [10.87, 0.67, 11.78], [3.56, 4.41, 12.99], [2.37, 3.02, 10.0], [7.54, 9.35, 9.34], [11.21, 5.84, 0.74], [6.7, 6.15, 12.82], [6.39, 7.49, 6.58], [5.7, 10.87, 6.77], [8.28, 7.88, 1.34], [12.62, 8.39, 2.04], [10.92, 13.7, 8.23], [1.2, 1.6, 3.5], [12.66, 13.91, 4.38], [11.22, 2.19, 5.95], [11.25, 8.34, 12.4], [9.42, 3.87, 12.48], [4.32, 0.84, 12.09], [2.93, 2.28, 6.73], [7.88, 13.36, 3.71], [10.81, 10.63, 9.73], [13.41, 11.64, 6.93], [8.32, 4.66, 1.71], [13.76, 8.67, 10.39], [9.76, 11.82, 13.23], [5.17, 9.12, 2.03], [8.42, 1.66, 8.01], [0.07, 9.84, 13.72], [2.6, 13.83, 9.18], [8.15, 12.87, 10.36], [4.51, 12.32, 3.45], [7.99, 0.69, 13.32], [0.04, 6.64, 13.45], [9.18, 9.7, 6.56]], "Si": [[6.12, 13.38, 2.51], [13.38, 8.34, 12.46], [9.75, 1.81, 13.12], [13.01, 13.36, 8.13], [10.56, 1.61, 7.88], [14.14, 12.61, 5.17], [5.05, 1.97, 7.12], [12.4, 7.69, 4.17], [9.11, 13.49, 11.99], [3.41, 8.88, 0.86], [11.22, 4.03, 7.01], [7.1, 6.23, 0.73], [9.7, 6.46, 2.11], [3.71, 1.39, 10.15], [0.86, 1.12, 1.47], [0.21, 3.4, 2.88], [4.41, 8.18, 7.04], [4.72, 11.18, 1.69], [4.69, 6.14, 13.57], [8.05, 3.2, 6.59], [3.47, 6.73, 9.08], [6.93, 1.02, 4.29], [2.46, 0.11, 12.87], [12.97, 12.72, 2.62], [0.17, 8.13, 0.85], [7.19, 9.35, 7.24], [9.54, 9.32, 8.64], [1.85, 0.5, 7.22], [0.99, 13.49, 10.78], [11.63, 8.77, 10.36], [10.02, 4.16, 0.3], [3.28, 4.73, 10.91], [13.11, 5.44, 4.38]]}}, "density": {"method": "The volume that VASP's r²SCAN+rVV10 gave after the learned potential's quench.", "known_error": "It was about 4% under the measured density in 32 chalcogenide glasses and films.", "g_per_cm3": 1.8}, "thermal_conductivity": {"method": "Calculated by the harmonic theory of Allen and Feldman, in r²SCAN+rVV10 without spin, by our plane-wave PAW DFT code. That relaxed the cell's atoms again at its volume, to 0.003 eV/Å, and found its force constants by perturbation theory, at 300 eV and Γ. They were interpolated to 4×4×4 wavevectors, with the long-ranged forces of the Born charges. A mode's diffusivity sums its couplings to the others by the heat flux, and we gave that sum's delta function a Gaussian's standard deviation of 0.79 meV, which is four spacings of the lower half of the modes. The modes have Bose–Einstein statistics, and the structure is frozen at every temperature. Anharmonicity, the long free paths of sound waves, any electrons' heat and a film's interfaces are left out.", "known_error": "It usually reads low, and it failed its check on changes. For about 35 chalcogenide glasses and films at room temperature, it gave a median of about 0.75 of the measured value, and 0.6 to 1.15 for eight in ten. Most bulk selenides read about 0.7, as did Ge₂Sb₂Te₅, the best-measured film, while one laboratory's films and two Te-rich glasses mostly read high. It followed the changes among bulk Ge–Ga–Se glasses, but among like tellurides it did worse than assuming none. Other temperatures are unchecked, and many such glasses soften or crystallise below 600 K.", "cautions": ["Some of these results are doubtful; see the notes after them."], "at_300_k_w_per_m_k": 0.217, "along_x_y_and_z_at_300_k_w_per_m_k": [0.248, 0.169, 0.235], "by_temperature_w_per_m_k": {"100 K": 0.15, "150 K": 0.178, "200 K": 0.196, "250 K": 0.209, "300 K": 0.217, "400 K": 0.228, "500 K": 0.234, "600 K": 0.237}, "notes_on_the_results": {"cautions": ["In this cell, halving or doubling the Gaussian changes the value at 300 K by 13%.", "In this cell, halving or doubling the Gaussian changes the value at 100 K by 11%."]}}, "dielectric_response": {"method": "Perturbation theory in r²SCAN+rVV10 by our DFT code, on one shifted k-point, with the ions' part from the harmonic modes at Γ. One soft mode can dominate that part in a cell.", "known_error": "These weren't checked against measurements, and defect levels in a quenched cell's gap can inflate them. In 99 chalcogenide cells the electronic constant was a median 6% above that of a method in VASP, and the static one 9%.", "electronic_dielectric_constant": 3.65, "static_dielectric_constant": 4.86, "mean_born_charges_e": {"S": -1.12, "Si": 2.28}}, "run_times": ["r²SCAN+rVV10 relaxation, perturbation theory with a field and Allen–Feldman sums in our DFT code (100 atoms): 421 s on 16 vCPUs (AMD EPYC)."]}